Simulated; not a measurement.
{"formula": "KNaSO4", "space_group": "P3m1", "property": "Seebeck coefficient against doping and temperature", "of": {"carriers": "electrons"}, "method": {"name": "Boltzmann equation at a constant relaxation time, on HSE06's bands with spin–orbit coupling, as our own script fitted them to its levels and r²SCAN's", "program": "The DFT code and BoltzTraP2 26.3.1", "known_error": "In our only tests with gaps over 1 eV in r²SCAN, on three oxides and TiCoSb, whose gaps reach 2.2 eV, it fell short of all 14 measured coefficients, typically by a third."}, "notes": ["BoltzTraP2 interpolated the bands from 46 k-points that symmetry leaves distinct, and misses further points near the edges by about 2 meV.", "Each mass is that of one parabolic band with as many electrons and the same conductivity or Seebeck coefficient.", "The values without an axis are for grains of all orientations side by side.", "While one sign of carrier conducts, the coefficient depends on how the relaxation time changes with energy, and not on its length. The second set of values has scattering in proportion to the density of states, which in doped crystals missed measurements by more, nearly always falling short, and sometimes had the wrong sign.", "The highest power factor is sought among the dopings of 10¹⁷ to 10²¹ per cm³ that give the coefficient the carriers' own sign, and leave the Fermi level within 0.5 eV of the gap.", "Doping only moves the Fermi level in the static crystal's bands, which is crude at 10²¹ per cm³. Phonon drag and polarons are left out, and whether the crystal can be so doped or so heated isn't calculated.", "The remaining notes are on the crystal's structure and ground state.", "The gap in r²SCAN is typically 20 to 30% too narrow, by our tests."], "caution": "Some of these results are doubtful; see the notes after them.", "structure": {"cell": {"a": 5.581, "c": 7.16}, "sites": [["K", "1a", 0, 0, 0], ["K", "1b", "1/3", "2/3", 0.3328], ["Na", "1a", 0, 0, 0.4988], ["Na", "1c", "2/3", "1/3", 0.7011], ["S", "1b", "1/3", "2/3", 0.7718], ["S", "1c", "2/3", "1/3", 0.2258], ["O", "1b", "1/3", "2/3", 0.9756], ["O", "1c", "2/3", "1/3", 0.0205], ["O", "3d", 0.1891, 0.8109, 0.6981], ["O", "3d", 0.8107, 0.1893, 0.2984]], "relaxed_in": "r²SCAN", "starting_structure": "a calculated one from the Materials Project"}, "values": {"net_doping_per_cm3": [1e+18, 1e+19, 1e+20, 1e+21], "seebeck_coefficient_microvolt_per_K": {"300 K": [-417, -225, -75, null], "600 K": [-507, -311, -134, null], "900 K": [-560, -363, -177, null]}, "seebeck_coefficient_with_scattering_by_density_of_states_microvolt_per_K": {"300 K": [-368, -182, -50, null], "600 K": [-459, -265, -97, null], "900 K": [-511, -315, -134, null]}, "seebeck_coefficient_by_axis_microvolt_per_K": {"a": {"300 K": [-417, -225, -75, null], "600 K": [-507, -312, -134, null], "900 K": [-561, -364, -178, null]}, "c": {"300 K": [-417, -225, -75, null], "600 K": [-507, -311, -134, null], "900 K": [-560, -363, -176, null]}}, "conductivity_over_relaxation_time_1e18_per_ohm_m_s": {"300 K": [0.05, 0.5, 4.9, null], "600 K": [0.049, 0.49, 4.8, null], "900 K": [0.048, 0.48, 4.7, null]}, "conductivity_over_relaxation_time_by_axis_1e18_per_ohm_m_s": {"a": {"300 K": [0.049, 0.49, 4.7, null], "600 K": [0.048, 0.48, 4.7, null], "900 K": [0.047, 0.47, 4.6, null]}, "c": {"300 K": [0.053, 0.53, 5.1, null], "600 K": [0.052, 0.51, 5.0, null], "900 K": [0.05, 0.5, 4.9, null]}}, "fermi_level_above_the_conduction_band_bottom_eV": {"300 K": [-0.06, 0.01, 0.13, null], "600 K": [-0.17, -0.05, 0.12, null], "900 K": [-0.31, -0.13, 0.09, null]}, "conductivity_mass_in_electron_masses": {"300 K": [0.56, 0.56, 0.58, null], "600 K": [0.57, 0.57, 0.59, null], "900 K": [0.59, 0.59, 0.6, null]}, "seebeck_mass_in_electron_masses": {"300 K": [0.55, 0.55, 0.56, null], "600 K": [0.56, 0.56, 0.56, null], "900 K": [0.56, 0.56, 0.56, null]}, "highest_power_factor_over_relaxation_time_1e10_W_per_m_K2_s": {"300 K": 3.1, "600 K": 8.6, "900 K": 15}, "doping_at_that_power_factor_per_cm3": {"300 K": 4e+19, "600 K": 1e+20, "900 K": 2e+20}, "seebeck_coefficient_at_that_power_factor_microvolt_per_K": {"300 K": -130, "600 K": -132, "900 K": -135}, "gap_of_these_bands_eV": 7.08}, "ground_state": {"method": "r²SCAN", "program": "dft", "energy_above_hull_meV_per_atom": 14, "magnetic_order": "none"}, "notes_on_the_results": {"notes": ["The bands are r²SCAN's, corrected by a fit to HSE06's own levels at 49 k-points. Near the edges the fit misses a point that is left out of it by about 1 meV, on average.", "The bands have a gap of 7.08 eV, against a gap of 6.01 eV in r²SCAN with spin–orbit coupling.", "Within 0.3 eV of their bottom, the conduction bands have minima at Γ (one valley).", "A null Seebeck coefficient at one doping is where the Fermi level would lie over 0.5 eV beyond the gap, which wasn't calculated."]}, "run_times": {"this_property": ["r²SCAN+SOC single point with band energies, 4 runs (14 atoms, 4×4×4 k-mesh): from 9 s (bands at 3 k-points) to 16 s (bands at 48 k-points) on 16 vCPUs (AMD EPYC), summing to 50 s.", "Gaussian-process model of a hybrid's correction to the bands, 3 runs: 1 to 2 s each on 4 vCPUs (AMD EPYC), summing to 5 s.", "HSE06+SOC single point with band energies, 2 runs (14 atoms, 18 k-points, light settings): 2.9 min (bands at 18 k-points) and 3.5 min (bands at 25 k-points) on 16 vCPUs (AMD EPYC).", "BoltzTraP2, band interpolation and Boltzmann transport (14 atoms, 14 bands, 46 irreducible k-points): 6 s on 4 vCPUs (AMD EPYC).", "BoltzTraP2, band interpolation and search for valleys (14 atoms, 14 bands, 46 irreducible k-points): 3 s on 4 vCPUs (AMD EPYC).", "Together these used 1.9 vCPU-hours."]}}